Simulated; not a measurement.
{"step": "CH2N* → HCN* + H*", "face": "IrAl(110)", "about": "Part of a network of reactions for the thermal atomic layer deposition of IrAl on itself. The slab was cut from the crystal at rev-vdW-DF2's lattice (a = 3.006 Å), and is 6.5 Å thick, with its lowest 50% of atoms held and Al and Ir outermost. In rev-vdW-DF2 it had the lowest surface energy, by only 1 to 3%, of 8 endings of 5 low-index faces that aren't polar, each in its smallest cell, at chemical potentials midway between those of the film's equilibria with its two neighbouring solids. In rev-vdW-DF2's tests of this slab with Cl, CO and an adatom, a finer k-mesh than the energies' moved an energy of adsorption by up to 0.04 eV (2.2%), a wider cell (where the site was the same) by 0.02 eV (1.0%), and more held layers by 0.08 eV (4.1%), where the percentages are of those energies' mean size.", "method": "Plane-wave PAW DFT in our DFT code. rev-vdW-DF2 made the structures and vibrations, from starts that learned potentials proposed, and r²SCAN+rVV10, optB88-vdW and RPBE are single points on those structures. optB88-vdW is close kin to rev-vdW-DF2, so their agreement shows little, and RPBE has no dispersion, so it binds large fragments too weakly. A star marks what is adsorbed. Each fragment is alone in its cell on a clean face, where a film that grows is crowded and rough. Energies are electronic, with no zero-point energy unless they say so. The slab is Al32Ir32, with its lowest 32 atoms held, in a cell of 1.02 nm² by 22.5 Å, with a dipole correction. Its k-mesh is 2×2 shifted for structures and 3×3 for energies, which are extrapolated from a Gaussian smearing of 0.2 eV. Each energy had a search for lower electronic states. rev-vdW-DF2's also tested for a magnet, and the other methods have spin only where it found one. Wavenumbers are with the slab held still, so by the reduced mass the stretch of a bond to one of its atoms is too low, by up to about half where that atom is much the lighter. Reactants and products are each at their lowest found, and apart, from runs that aren't among those timed here. Atoms count as bonded within 1.22 times the sum of their covalent radii plus 0.1 Å, and hollows of different stacking aren't told apart.", "search": "The learned potential PET-MAD began 18 scans and 40 guesses with the bonds half made, and refined the lowest, which it also tried at 24 other places. Another learned potential climbed from 32 copies of the lowest tops. DFT tried 3 of the lowest paths, and a lower one may exist. Moves between sites and conformers are taken to be faster than the step. One calculator jumped between all these structures, which is the likely cause of any warning on its trajectory's energy.", "known_errors": ["Against 15 barriers of small molecules on Ru, Rh, Ir and NiAl, derived from measurements (three are those of functionals that match molecular beams, one of them RPBE), the mean absolute error was 0.41 eV (46% of the mean size) in rev-vdW-DF2, 0.50 (55%) in r²SCAN+rVV10, 0.35 (39%) in optB88-vdW and 0.16 (18%) in RPBE. On average rev-vdW-DF2 put the 7 from the gas 0.56 eV (77%) too low, the 5 splittings on the surface 0.29 eV (31%) too low and the 3 recombinations 0.28 eV (22%) too high. In rev-vdW-DF2, 29 differences between them of over 0.2 eV (0.87 on average) were 58% off, and 86% had the right sign. So rev-vdW-DF2 missed our pass mark (0.2 eV and 25%, with differences under 50% off and 85% right in sign). RPBE met it. Trends between faces are barely tested. No measured case had a halogen, a precursor or a large ligand, or was on Mo or a silicide.", "A random 162 steps were searched again on PET-MAD alone, about three times as hard and from another seed. In rev-vdW-DF2 its top was over 0.1 eV lower (about 14% of a typical barrier) in 24, and that much higher in 11. Only 10 of the lower ones were converged saddles that lead to the products, and those were at most 0.5 eV lower.", "As a test of the program alone, VASP made r²SCAN+rVV10 single points on the same structures for 1099 steps of smaller fragments without spin. Its barriers differed from our DFT code's by a mean 0.004 eV (0.6% of their mean size), and by at most 0.03."], "outcome": "The top is a saddle that was converged on DFT's forces, with a negative curvature along its mode. DFT relaxations from its two sides gave the structures before and after it. Those could stop at 0.05 eV/Å, so either may be a shelf and no true minimum.", "top_above_the_reactants_eV": {"rev-vdW-DF2": 1.19, "r²SCAN+rVV10": 1.21, "optB88-vdW": 1.25, "RPBE": 1.16, "range": "0.09 eV, 7% of their mean size (0.06 eV without RPBE)"}, "reaction_energy_eV": {"rev-vdW-DF2": 0.3, "r²SCAN+rVV10": 0.17, "optB88-vdW": 0.41, "RPBE": 0.29, "range": "0.24 eV, 82% of their mean size (0.24 eV without RPBE)", "signs": "agree"}, "rates": {"about": "By transition-state theory, at kT/h over the highest in free energy of the top and the two sides, with no tunnelling, diffusion or count of equivalent paths. Where two fragments meet, a constant is per site, and is to be multiplied by both coverages. The adsorbate's atoms vibrate harmonically on a rigid slab, with imaginary modes and those under 50 cm⁻¹ raised to that, which understates the entropy of what is loosely bound.", "°C": [200, 300, 400], "forward": {"rev-vdW-DF2_zero_point_change_to_the_top_eV": -0.16, "rev-vdW-DF2_prefactor_over_the_top_at_300_°C_per_s": "9.4e+12", "log10_rate_constant_per_s": {"rev-vdW-DF2": [1.9, 3.9, 5.3], "r²SCAN+rVV10": [1.7, 3.8, 5.2], "optB88-vdW": [1.3, 3.4, 4.9], "RPBE": [2.2, 4.2, 5.5], "range": [0.9, 0.8, 0.6], "range_without_RPBE": [0.6, 0.5, 0.4]}}, "backward": {"rev-vdW-DF2_zero_point_change_to_the_top_eV": 0.02, "rev-vdW-DF2_prefactor_over_the_top_at_300_°C_per_s": "1.8e+12", "log10_rate_constant_per_s": {"rev-vdW-DF2": [2.5, 4.2, 5.3], "r²SCAN+rVV10": [1.0, 2.9, 4.3], "optB88-vdW": [3.0, 4.6, 5.7], "RPBE": [2.7, 4.4, 5.5], "range": [2.0, 1.7, 1.4], "range_without_RPBE": [2.0, 1.7, 1.4]}}}, "in_rev-vdW-DF2": {"apart": {"CH2N*": "C to 1 Ir; N to 1 Al and 2 Ir", "HCN*": "C to 1 Al and 2 Ir; N to 1 Al and 2 Ir", "H*": "H to 1 Ir"}, "along_the_path": {"before": {"eV_against_the_top_on_the_structures_mesh": -1.21, "parting_C1–H3_Å": 1.09, "bonded": "C to 1 Ir; N to 2 Al and 1 Ir"}, "top": {"eV_against_the_top_on_the_structures_mesh": 0.0, "parting_C1–H3_Å": 1.39, "bonded": "C to 2 Ir; H to 1 Ir; N to 1 Al and 1 Ir"}, "after": {"eV_against_the_top_on_the_structures_mesh": -0.37, "parting_C1–H3_Å": 2.32, "bonded": "C to 2 Ir; H to 1 Ir; N to 1 Al and 1 Ir"}}, "at_the_top": {"bonds_to_the_slab_Å": {"C1–Ir(s)": [2.2, 2.27], "H3–Ir(s)": [1.72], "N4–Al(s)": [1.9], "N4–Ir(s)": [2.22]}, "own_bonds_Å": {"C1–H2": 1.1, "C1–H3": 1.39, "C1–N4": 1.33}, "bader_charge_e": -0.96, "bader_charges_e": {"C1": 0.32, "H2": 0.08, "H3": -0.03, "N4": -1.33}, "work_function_eV": {"clean": 5.22, "with_it": 4.97}, "d_band_centre_of_the_bonded_atoms_when_clean_eV": -1.69, "largest_move_of_a_slab_atom_Å": 0.25, "wavenumbers_cm-1": "434i 226 288 354 447 559 754 943 1193 1263 1747 2987", "structure_Å": "C1 0.00 0.00 1.55; H2 0.62 -0.30 2.41; H3 -0.94 -1.02 1.51; N4 -0.50 1.23 1.41; Ir(s) -0.59 -1.43 -0.12; Ir(s) 1.03 0.90 -0.17; Al(s) -1.80 1.27 0.03"}}, "run_times": ["a search for a fragment's poses with the learned potential PET-MAD (68 atoms): 135 s on 16 vCPUs (Intel Xeon).", "a search for a step's saddles with the learned potential PET-MAD (68 atoms): 482 s on 16 vCPUs (AMD EPYC).", "rev-vdW-DF2 search for a saddle and its ends in our DFT code, with the learned potential PET-MAD choosing the steps (68 atoms): 391 s on 16 vCPUs (AMD EPYC).", "rev-vdW-DF2 relaxation of a slab in our DFT code (64 atoms): 18 s on 16 vCPUs (AMD EPYC).", "rev-vdW-DF2 single point on a slab in our DFT code, with a search for lower electronic states, 3 runs (64 to 68 atoms): 18 to 173 s each on 16 vCPUs (AMD EPYC).", "r²SCAN+rVV10 single point on a slab in our DFT code, with a search for lower electronic states, 2 runs (64 to 68 atoms): 67 to 251 s each on 16 vCPUs (AMD EPYC, Intel Xeon).", "optB88-vdW single point on a slab in our DFT code, with a search for lower electronic states, 2 runs (64 to 68 atoms): 24 to 135 s each on 16 vCPUs (AMD EPYC, Intel Xeon).", "RPBE single point on a slab in our DFT code, with a search for lower electronic states, 2 runs (64 to 68 atoms): 18 to 21 s each on 16 vCPUs (AMD EPYC).", "searches for saddles and their ends with a learned potential, and not DFT (68 atoms): 23 s on one shared H100.", "rev-vdW-DF2 force constants of an adsorbate by finite differences in our DFT code (68 atoms): 189 s on 16 vCPUs (AMD EPYC)."]}